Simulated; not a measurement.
{"formula": "MnZrSnO6", "space_group": "P4_2nm", "property": "band gap", "method": {"name": "HSE06, without phonons or spin–orbit coupling, but for the values that name the coupling", "program": "dft", "known_error": "In our tests on 44 magnetic insulators of 3d metals, HSE06 missed the measured gap, mostly an edge of absorption, by 0.7 eV on average, and was usually too wide."}, "notes": ["Whether the gap is direct is judged in the zone of the magnetic cell, which is twice as large as the crystal's primitive cell and folds its bands.", "Excitations within a partly filled d shell can absorb light far below this gap.", "That is with the moments along c, and is only an estimate, since a magnet's band edges may be other states in the two methods.", "The remaining notes are on the crystal's structure and ground state.", "r²SCAN+U can choose the wrong magnetic order, or give one to a crystal that really has none."], "values": {"band_gap_eV": 2.72, "gap_type": "direct", "least_direct_gap_eV": 2.72, "band_gap_with_spin_orbit_eV": 2.72, "sizes_of_the_largest_moments_within_atomic_spheres_μB": {"Mn": 2.67}}, "structure": {"cell": {"a": 4.69, "c": 9.326}, "sites": [["Mn", "2a", 0, 0, 0], ["Zr", "2a", 0, 0, 0.3327], ["Sn", "2a", 0, 0, 0.6655], ["O", "4c", 0.1855, 0.1855, 0.8429], ["O", "4c", 0.1898, 0.1898, 0.155], ["O", "4c", 0.2102, 0.2102, 0.5006]], "relaxed_in": "r²SCAN+U (U = 1.7 eV on Mn)", "starting_structure": "a calculated one from the Alexandria database"}, "ground_state": {"method": "r²SCAN+U", "program": "dft", "energy_above_hull_meV_per_atom": 84, "band_gap_eV": 1.59, "band_gap_with_spin_orbit_eV": 1.59, "magnetic_order": "antiferromagnetic"}, "notes_on_the_results": {"notes": ["Spin–orbit coupling doesn't change the gap in r²SCAN+U on this structure, and so is taken not to change HSE06's."]}, "run_times": {"this_property": ["HSE06 single point with band energies (36 atoms, 32 k-points, bands at 1 k-point, spin-polarised): 1.8 min on 32 vCPUs (AMD EPYC)."]}}